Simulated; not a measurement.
{"formula": "WMnRuAl", "space_group": "F-43m", "property": "plasma frequency and Fermi velocity", "method": {"name": "r²SCAN", "program": "The DFT code and BoltzTraP2 26.3.1", "known_error": "In our tests on 28 metals, its plasma frequencies missed the measured ones by 13% in the median and were mostly too high, most of all in the magnets Fe and FeSn, at 1.7 and 2.6 times the measured."}, "notes": ["BoltzTraP2 interpolated the bands from 328 irreducible k-points. The sums over the Fermi surface are at 300 K, without spin–orbit coupling. The plasma frequency is Drude's, unscreened. All electrons are taken to have one mean free path λ, which isn't calculated. Correlations that make electrons heavier are left out."], "structure": {"cell": {"a": 5.978}, "sites": [["W", "4a", 0, 0, 0], ["Mn", "4c", 0.25, 0.25, 0.25], ["Ru", "4d", 0.75, 0.75, 0.75], ["Al", "4b", 0.5, 0.5, 0.5]], "relaxed_in": "r²SCAN", "starting_structure": "a calculated one from the Open Quantum Materials Database"}, "values": {"plasma_frequency_eV": 2.31, "rms_fermi_velocity_1e5_m_per_s": 4.4, "resistivity_times_mean_free_path_1e-16_ohm_m2": 44.9}, "ground_state": {"method": "r²SCAN", "program": "dft", "energy_above_hull_meV_per_atom": 134, "magnetic_order": "none"}, "notes_on_the_results": {"notes": ["On their own k-mesh, these sums have 0.14 states per eV and atom at the Fermi level."]}, "run_times": {"this_property": ["r²SCAN single point with band energies, 5 runs (4 atoms, 9×9×9 k-mesh): from 6 s (bands at 145 k-points) to 14 s (bands at 320 k-points) on 4 vCPUs (AMD EPYC), summing to 47 s.", "BoltzTraP2, band interpolation and Boltzmann transport, 3 runs (4 atoms, 4 bands): from 5 s (56 irreducible k-points) to 6 s (328 irreducible k-points) on 4 vCPUs (AMD EPYC), summing to 16 s.", "Together these used 4.2 vCPU-minutes."]}}